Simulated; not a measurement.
{"formula": "ZrTi2AgC", "space_group": "P4/mmm", "property": "plasma frequency and Fermi velocity", "method": {"name": "r²SCAN", "program": "The DFT code and BoltzTraP2 26.3.1", "known_error": "In our tests on 28 metals, its plasma frequencies missed the measured ones by 13% in the median and were mostly too high, most of all in the magnets Fe and FeSn, at 1.7 and 2.6 times the measured."}, "notes": ["BoltzTraP2 interpolated the bands from 231 irreducible k-points. The sums over the Fermi surface are at 300 K, without spin–orbit coupling. The plasma frequency is Drude's, unscreened. All electrons are taken to have one mean free path λ, which isn't calculated. Correlations that make electrons heavier are left out."], "values": {"plasma_frequency_eV": 3.11, "rms_fermi_velocity_1e5_m_per_s": 3.36, "resistivity_times_mean_free_path_1e-16_ohm_m2": 18.0, "lowest_plasma_frequency_eV": 3.03, "highest_plasma_frequency_eV": 3.26, "resistivity_times_mean_free_path_along_best_axis_1e-16_ohm_m2": 17.5, "resistivity_times_mean_free_path_along_worst_axis_1e-16_ohm_m2": 18.3}, "structure": {"cell": {"a": 4.218, "c": 4.499}, "sites": [["Zr", "1a", 0, 0, 0], ["Ti", "2e", 0, 0.5, 0.5], ["Ag", "1c", 0.5, 0.5, 0], ["C", "1b", 0, 0, 0.5]], "relaxed_in": "r²SCAN", "starting_structure": "a calculated one from the Alexandria database"}, "ground_state": {"method": "r²SCAN", "program": "dft", "energy_above_hull_meV_per_atom": 91, "magnetic_order": "none"}, "notes_on_the_results": {"notes": ["The plasma frequency is 3.03 eV in the ab plane and 3.26 along c, with a root mean square of 3.11. On their own k-mesh, these sums have 0.52 states per eV and atom at the Fermi level.", "The resistivity times λ is 18.3 × 10⁻¹⁶ Ω m² in the ab plane and 17.5 along c, with a harmonic mean of 18.0."]}, "run_times": {"this_property": ["r²SCAN single point with band energies, 3 runs (5 atoms, 588 k-points): from 8 s (bands at 100 k-points) to 17 s (bands at 320 k-points) on 4 vCPUs (Intel Xeon), summing to 36 s.", "BoltzTraP2, band interpolation and Boltzmann transport, 2 runs (5 atoms, 5 bands): 3 s (100 irreducible k-points) and 4 s (231 irreducible k-points) on 4 vCPUs (AMD EPYC).", "Together these used 2.9 vCPU-minutes."]}}